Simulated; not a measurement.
{"formula": "Sr2SnO4", "space_group": "I4/mmm", "property": "surface energy and band edges", "of": {"face": "(1 1 0)", "termination": "half a plane of O, with Sr2SnO2 at 1.43 Å beneath it as cut"}, "method": {"name": "r²SCAN on a slab, with HSE06 for the band edges that are marked so", "program": "dft", "known_error": "In our tests on ten faces, ionisation energies were on average 0.4 eV off in HSE06 and 0.8 in r²SCAN, and up to 1.1 and 1.7 too low (MgO), and seven faces' affinities 0.3 and 0.4 eV off on average, and up to 0.9 and 1.2; the surface energy is untested."}, "notes": ["The band edges are the crystal's own, and leave out the face's states in the gap.", "The cut leaves half of one plane on each side, and a face that ends in a whole plane can have very different values.", "The cut breaks 22.1 Sr–O (2.74 to 2.88 Å) and 5.5 Sn–O (2.03 Å) bonds per nm², for the two new faces together.", "The slab is bare and stoichiometric. A learned potential (PET-OMat) chose its cut and starting positions, from which r²SCAN relaxed it, with its middle held. A reconstruction may have been missed.", "The values leave out spin–orbit coupling.", "The remaining notes are on the crystal's structure and ground state.", "The gap in r²SCAN is typically 20 to 30% too narrow, by our tests."], "caution": "Some of these results are doubtful; see the notes after them.", "structure": {"cell": {"a": 4.057, "c": 12.622}, "sites": [["Sr", "4e", 0, 0, 0.3537], ["Sn", "2a", 0, 0, 0], ["O", "4c", 0, 0.5, 0], ["O", "4e", 0, 0, 0.1633]], "relaxed_in": "r²SCAN", "starting_structure": "a calculated one from the Materials Project", "slab": {"atoms": 42, "thickness_A": 17.2, "surface_cell": {"a": 5.74, "b": 6.93, "gamma": 114.4}}}, "values": {"surface_energy_J_per_m2": 1.06, "ionisation_energy_eV": 6.23, "electron_affinity_eV": 2.64, "ionisation_energy_hse06_eV": 6.92, "electron_affinity_hse06_eV": 2.41, "gap_at_face_eV": 2.8, "filled_surface_states_above_valence_top_eV": 0.2, "empty_surface_states_below_conduction_bottom_eV": 0.58, "tensile_surface_stress_averaged_over_directions_N_per_m": 0.9, "outer_atoms_move_out_from_slab_middle_A": {"O": -0.36}}, "ground_state": {"method": "r²SCAN", "program": "dft", "energy_above_hull_meV_per_atom": 6, "magnetic_order": "none"}, "notes_on_the_results": {"notes": ["Relaxed in a learned potential, the crystal itself gains a little by distorting, which may have lowered this surface energy by up to 0.06 J/m².", "The remaining notes are on the crystal's structure and ground state.", "The crystal lies 6 meV per atom above another structure of this formula, one from the Materials Project in space group P4_2/ncm."]}, "run_times": {"this_property": ["The learned potential PET-OMat, first guess at the structure, which DFT may not use (7 atoms): 7 s on 4 vCPUs (Intel Xeon).", "The learned potential PET-OMat, screening and relaxations of candidate slabs, 3 runs (at most 128 atoms): from 49 s (1 face) to 6.5 min (13 faces) on 16 vCPUs (AMD EPYC), summing to 8.5 min.", "r²SCAN relaxation in a fixed cell, 2 runs (16 k-points, cell with vacuum, 4 steps): 11 s (14 atoms) and 18 s (21 atoms) on 4 vCPUs (AMD EPYC).", "r²SCAN relaxation in a fixed cell, 4 runs (cell with vacuum): from 21 s (28 atoms, 9 k-points, 6 steps) to 51 s (84 atoms, 6 k-points, 7 steps) on 16 vCPUs (AMD EPYC), summing to 2.2 min.", "r²SCAN single point, 8 runs: from 6 s (7 atoms, 100 k-points) to 42 s (28 atoms, 16 k-points, cell with vacuum) on 4 vCPUs (AMD EPYC), summing to 2.0 min.", "r²SCAN single point, 3 runs (cell with vacuum): from 19 s (56 atoms, 9 k-points) to 39 s (84 atoms, 9 k-points) on 16 vCPUs (AMD EPYC), summing to 80 s.", "r²SCAN single point with band energies, 3 runs (cell with vacuum): from 13 s (21 atoms, 25 k-points, bands at 23 k-points) to 95 s (84 atoms, 9 k-points, bands at 20 k-points) on 16 vCPUs (AMD EPYC), summing to 3.0 min.", "r²SCAN single point with band energies (7 atoms, 75 k-points, bands at 1 k-point): 5 s on 4 vCPUs (AMD EPYC).", "HSE06 single point with band energies (7 atoms, 75 k-points, bands at 2 k-points): 10 s on 16 vCPUs (AMD EPYC).", "HSE06 single point, 2 runs (9 k-points, cell with vacuum): 16 s (14 atoms) and 3.1 min (28 atoms) on 16 vCPUs (AMD EPYC).", "Together these used 5.1 vCPU-hours.", "These runs were for 3 cuts of its faces together."]}}